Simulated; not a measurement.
{"step": "SiBr3CH3* → SiBr3* + CH3*", "face": "ScSi(010)", "about": "Part of a network of reactions for the thermal atomic layer deposition of ScSi on itself. The slab was cut from the crystal at rev-vdW-DF2's lattice (a = 3.975, b = 9.870, c = 3.658 Å), and is 7.6 Å thick, with its lowest 50% of atoms held and Sc and Si outermost. In rev-vdW-DF2 it had the lowest surface energy of 26 endings of 9 low-index faces that aren't polar, each in its smallest cell, at chemical potentials midway between those of the film's equilibria with its two neighbouring solids. In rev-vdW-DF2's tests of this slab with Cl, CO and an adatom, a finer k-mesh than the energies' moved an energy of adsorption by up to 0.01 eV (0.6%), a wider cell (where the site was the same) by 0.007 eV (0.3%), and more held layers by 0.02 eV (1.1%), where the percentages are of those energies' mean size. Its low work function can bring the program's warning of density in the vacuum, but 7.5 Å more vacuum moved the energies of HN(CH₃)₂, CH₃ and Br by at most 0.001 eV (0.1% of their binding).", "method": "Plane-wave PAW DFT in our DFT code. rev-vdW-DF2 made the structures and vibrations, from starts that learned potentials proposed, and r²SCAN+rVV10, optB88-vdW and RPBE are single points on those structures. optB88-vdW is close kin to rev-vdW-DF2, so their agreement shows little, and RPBE has no dispersion, so it binds large fragments too weakly. A star marks what is adsorbed. Each fragment is alone in its cell on a clean face, where a film that grows is crowded and rough. Energies are electronic, with no zero-point energy unless they say so. The slab is Sc32Si32, with its lowest 32 atoms held, in a cell of 1.16 nm² by 27.5 Å, with a dipole correction. Its k-mesh is 2×2 shifted for structures and 3×3 for energies, which are extrapolated from a Gaussian smearing of 0.2 eV. Each energy had a search for lower electronic states. rev-vdW-DF2's also tested for a magnet, and the other methods have spin only where it found one. Wavenumbers are with the slab held still, so by the reduced mass the stretch of a bond to one of its atoms is too low, by up to about half where that atom is much the lighter. Reactants and products are each at their lowest found, and apart, from runs that aren't among those timed here. For a metal complex that any cycle doses, a whole silane, H2, O2, O3 and N2O, that is only among the forms in which it lands from the gas. Free molecules and solids were relaxed in rev-vdW-DF2 too, in cells and meshes of their own, and each method has one cutoff for them and the slab. Atoms count as bonded within 1.22 times the sum of their covalent radii plus 0.1 Å, and hollows of different stacking aren't told apart.", "search": "The learned potential PET-MAD began 36 scans and 80 guesses with the bonds half made, and refined the lowest. Another learned potential climbed from 32 copies of the lowest tops. DFT tried 4 of the lowest paths, and a lower one may exist. Moves between sites and conformers are taken to be faster than the step. One calculator jumped between all these structures, which is the likely cause of any warning on its trajectory's energy.", "known_errors": ["Against 15 barriers of small molecules on Ru, Rh, Ir and NiAl, derived from measurements (three are those of functionals that match molecular beams, one of them RPBE), the mean absolute error was 0.41 eV (46% of the mean size) in rev-vdW-DF2, 0.50 (55%) in r²SCAN+rVV10, 0.35 (39%) in optB88-vdW and 0.16 (18%) in RPBE. On average rev-vdW-DF2 put the 7 from the gas 0.56 eV (77%) too low, the 5 splittings on the surface 0.29 eV (31%) too low and the 3 recombinations 0.28 eV (22%) too high. In rev-vdW-DF2, 29 differences between them of over 0.2 eV (0.87 on average) were 58% off, and 86% had the right sign. So rev-vdW-DF2 missed our pass mark (0.2 eV and 25%, with differences under 50% off and 85% right in sign). RPBE met it. Trends between faces are barely tested. No measured case had a halogen, a precursor or a large ligand, or was on Mo or a silicide.", "A random 162 steps were searched again on PET-MAD alone, about three times as hard and from another seed. In rev-vdW-DF2 its top was over 0.1 eV lower (about 14% of a typical barrier) in 24, and that much higher in 11. Only 10 of the lower ones were converged saddles that lead to the products, and those were at most 0.5 eV lower.", "As a test of the program alone, VASP made r²SCAN+rVV10 single points on the same structures for 1099 steps of smaller fragments without spin. Its barriers differed from our DFT code's by a mean 0.004 eV (0.6% of their mean size), and by at most 0.03."], "outcome": "On the lowest proposed path DFT couldn't converge this step's saddle, so the barrier is only an estimate, which may be too high or too low. The top is no stationary point: DFT relaxed it with its reacting coordinates held where PET-MAD's path was highest, and with springs on any other bond within the adsorbate that was about to part. Its distances from the slab were held too, as a first relaxation slid away from that point or was otherwise unsound. ", "in_rev-vdW-DF2": {"apart": {"SiBr3*": "Br to 2 Sc; Si to 1 Sc; Br to 1 Sc", "CH3*": "C to 2 Sc"}, "at_the_top": {"bonds_to_the_slab_Å": {"Br6–Sc(s)": [2.78], "Br8–Sc(s)": [2.76]}, "own_bonds_Å": {"C1–H2": 1.1, "C1–H3": 1.1, "C1–H4": 1.1, "C1–Si5": 1.86, "Si5–Br6": 2.77, "Si5–Br7": 2.35, "Si5–Br8": 2.77}, "bader_charge_e": -1.23, "bader_charges_e": {"C1": -0.73, "H2": 0.01, "H3": 0.03, "H4": 0.03, "Si5": 1.41, "Br6": -0.67, "Br7": -0.66, "Br8": -0.67}, "work_function_eV": {"clean": 2.93, "with_it": 4.41}, "d_band_centre_of_the_bonded_atoms_when_clean_eV": 1.38, "largest_move_of_a_slab_atom_Å": 0.13, "wavenumbers_cm-1": "64i 54i 37i 12i 5 22 31 36 49 73 95 167 178 218 311 656 685 736 1210 1385 1390 2931 3015 3019", "structure_Å": "C1 0.00 0.00 5.52; H2 -0.80 0.75 5.42; H3 -0.39 -0.87 6.08; H4 0.82 0.43 6.11; Si5 0.62 -0.54 3.85; Br6 1.84 1.74 2.85; Br7 2.25 -2.08 4.54; Br8 -1.55 -1.91 2.80; Sc(s) 1.33 1.44 0.13; Sc(s) -1.20 -1.31 0.13"}}, "notes": ["SiBr3CH3* has no energy, as it relaxed to SiCH3* + 3 Br*."], "doubts": ["Some of these results are doubtful; see the notes after them."], "notes_on_the_results": {"doubts": ["On PET-MAD the molecule broke as it landed in 20 of 112 tries, so it probably also has a faster way to split than this one."]}, "run_times": ["a search for a fragment's poses with the learned potential PET-MAD (72 atoms): 803 s on 16 vCPUs (Intel Xeon).", "a search for a step's saddles with the learned potential PET-MAD (72 atoms): 2,303 s on 16 vCPUs (AMD EPYC).", "rev-vdW-DF2 search for a saddle and its ends in our DFT code, with the learned potential PET-MAD choosing the steps (72 atoms): 3,386 s on 16 vCPUs (Intel Xeon).", "rev-vdW-DF2 relaxation of a slab in our DFT code (64 atoms): 66 s on 16 vCPUs (Intel Xeon).", "rev-vdW-DF2 single point on a slab in our DFT code, with a search for lower electronic states, 3 runs (64 to 72 atoms): 44 to 791 s each on 16 vCPUs (Intel Xeon).", "r²SCAN+rVV10 single point on a slab in our DFT code, with a search for lower electronic states, 2 runs (64 to 72 atoms): 309 to 371 s each on 16 vCPUs (Intel Xeon).", "optB88-vdW single point on a slab in our DFT code, with a search for lower electronic states, 2 runs (64 to 72 atoms): 57 to 105 s each on 16 vCPUs (Intel Xeon).", "RPBE single point on a slab in our DFT code, with a search for lower electronic states, 2 runs (64 to 72 atoms): 38 to 63 s each on 16 vCPUs (AMD EPYC, Intel Xeon).", "searches for saddles and their ends with a learned potential, and not DFT (72 atoms): 15 s on one shared H100.", "rev-vdW-DF2 relaxation of a held top in our DFT code, with the learned potential PET-MAD choosing the steps (72 atoms): 106 s on 16 vCPUs (AMD EPYC).", "rev-vdW-DF2 force constants of an adsorbate by finite differences in our DFT code, 2 runs (72 atoms): 276 to 558 s each on 16 vCPUs (AMD EPYC, Intel Xeon)."]}